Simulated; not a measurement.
{"formula": "EuVO4", "space_group": "I4_1/amd", "property": "the f ion's valence, multiplet and levels, and the gap that they leave", "method": {"name": "the Hubbard-I limit, starting from the crystal as relaxed in r²SCAN", "program": "Elk 10.2.4; Quantum ESPRESSO 7.5 for the free ion's tabulated level and orbital", "run_in": "PBEsol", "as_run": ["Hubbard-I limit, from all-electron PBEsol without spin in Elk, with Eu's 4f electrons held in its core. The model omits their mixing with the bands, and their crystal field. The count is changed on every Eu at once, so a dilute one's levels may differ."], "by_quantity": ["effective moment of the f ion: the free ion's multiplets, at 300 K", "position of the lowest empty 4f level, valence of the f ion: Hubbard-I limit"], "in_general": "All-electron PBEsol holds the f electrons in the core. Half an electron more or fewer gives the energy to gain or lose one. The free ion's multiplets are added, scaled to the lanthanides' measured spectra and ionisation energies (NIST). Mixing, crystal field and relaxation are left out. The loss energy is within 0.4 eV of EuO's and Ce₂O₃'s measured gaps, the gain energy 1 eV under Eu₂O₃'s (arXiv:1203.6771, cond-mat/0503667). Elk gives the crystal's levels, Quantum ESPRESSO the free ion's level and orbital, and TRIQS its multiplets. Our own scripts integrate the orbital's repulsion, add these up and choose the valence.", "caveats": ["PBEsol puts the filled bands too high.", "The f level, and any gap that it sets, moves by about 0.3 eV with the size of the sphere in which the f electrons are held."]}, "notes": ["Hubbard-I limit, from all-electron PBEsol without spin in Elk, with Eu's 4f electrons held in its core. The model omits their mixing with the bands, and their crystal field. The count is changed on every Eu at once, so a dilute one's levels may differ."], "structure": {"origin_choice": 2, "cell": {"a": 7.247, "c": 6.36}, "sites": [["Eu", "4a", 0, 0.75, 0.125], ["V", "4b", 0, 0.25, 0.375], ["O", "16h", 0, 0.0685, 0.2036]], "relaxed_in": "r²SCAN", "starting_structure": "a calculated one from the Materials Project"}, "values": {"f_ion's_valence_in_the_Hubbard-I_limit": 3, "energy_to_lift_an_f_electron_into_the_empty_bands_in_the_Hubbard-I_limit_in_eV": 7.9, "energy_to_bring_an_electron_from_the_filled_bands_into_the_f_shell_in_the_Hubbard-I_limit_in_eV": 3.6, "gap_in_the_Hubbard-I_limit_where_it_is_zero_or_a_4f_level_sets_it_in_eV": null, "PBEsol_gap_of_the_bands_other_than_f_at_the_valence_in_the_Hubbard-I_limit_in_eV": 2.9, "free_f_ion's_effective_moment_at_300_K_in_μB": 3.1}, "notes_on_the_results": {"notes": ["Eu is trivalent here, with six 4f electrons. For each Eu, it would cost 7.9 eV to lift one into the empty bands and 3.6 eV to bring one in from the filled bands.", "With trivalent Eu, the other bands have a gap of 2.9 eV, which PBEsol usually makes 1 to 2 eV too small. PBEsol puts the filled bands too high. With Eu³⁺ filling the cells of 15 hosts, the cost of gaining an electron came out 0.2 to 2 eV under the peak of its charge-transfer absorption in them (Dorenbos, J. Mater. Chem. C 11, 8129, 2023), and least so beside Ti, V or S. The 4f levels lie outside that gap, though they may lie just inside the true one.", "Before rounding, the two costs add up to 11.4 eV. Of that, 2.9 eV is the bands' gap, and −0.4 eV comes from Hund's rules and spin–orbit coupling. The other 8.9 eV is mostly the screened repulsion U between evenly spread 4f electrons, and partly the Fermi level's shift as the other bands fill or empty.", "The free ion's ground multiplet is ⁷F0, with no moment of its own, and the next lies 54 meV higher. Its effective moment at 300 K is 3.1 μB, all from higher multiplets.", "Leaving the ion in an excited multiplet gives further strong peaks, which cost up to 1.1 eV more in photoemission, and up to 5.3 eV more in inverse photoemission (3.5 for the strongest peak)."]}, "run_times": {"this_calculation": ["Elk, PBEsol all-electron ground state with f electrons in the core, 3 runs (12 atoms): 2.0 to 3.0 min each on 16 vCPUs (AMD EPYC), summing to 7.0 min."]}}